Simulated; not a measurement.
{"formula": "Lu2SiO5", "space_group": "C2/c", "property": "point defect", "of": {"defect": "interstitial Lu"}, "method": {"name": "r²SCAN supercell at one k-point, searched from several starting structures in PBEsol, relaxed in VASP, given its energies by single points in our DFT code, corrected for its size, and set against HSE06's band edges", "program": "VASP 6.6.1 for the supercells' structures, with our DFT code for their energies, our DFT code for the band edges and the permittivity, and pydefect 0.10.1 for the correction", "known_error": "This sort of defect wasn't checked systematically, but donors' levels deeper than 0.1 eV were 0.4 eV from measured ones on average, and anion vacancies' 0.6 eV; formation energies were 0.5 eV off for Schottky and Frenkel pairs, nearly all in halides, and a like calculation of neutral oxygen vacancies was 0.8 eV off. All those tests but the oxygen vacancies' had VASP's energies for the supercells, and not our DFT code's. The cells weren't relaxed again in our DFT code, which would usually change the energies only slightly. A capture's relaxation and emission peak are more sensitive to that."}, "notes": ["Charges from +3 to −1 were calculated, in a supercell of 96 atoms whose images lie 10.2 Å apart. There, at one mean-value k-point, away from Γ, VASP relaxed 14 defect structures with PBEsol, and then, with r²SCAN, the best at each charge that the defect held. A relaxation stops, often at its first step in the second functional, once it is predicted to gain under 4 meV more in the first or 8 meV in the second, and that gain is counted. One that runs out of steps may have up to 50 meV left. The size correction (after Kumagai and Oba) uses a static permittivity of 9.4 to 12.2 by axis.", "The remaining notes are on the crystal's structure and ground state.", "The gap in r²SCAN is typically 20 to 30% too narrow, by our tests."], "caution": "Some of these results are doubtful; see the notes after them.", "structure": {"cell": {"a": 14.256, "b": 6.641, "c": 10.225, "beta": 122.16}, "sites": [["Lu", "8f", 0.0371, 0.2438, 0.4675], ["Lu", "8f", 0.1408, 0.1225, 0.8371], ["Si", "8f", 0.1823, 0.4076, 0.3067], ["O", "8f", 0.0177, 0.0969, 0.8976], ["O", "8f", 0.0889, 0.4918, 0.1367], ["O", "8f", 0.1203, 0.2108, 0.325], ["O", "8f", 0.2018, 0.1502, 0.6769], ["O", "8f", 0.202, 0.4281, 0.9367]], "relaxed_in": "r²SCAN", "starting_structure": "a measured one from the Crystallography Open Database"}, "values": {"host_band_gap_eV": 6.25, "stable_charges": [3, 2, 1, 0, -1], "transition_levels": [{"charges": "+3/+2", "above_valence_band_eV": 4.67, "below_conduction_band_eV": 1.59}, {"charges": "+2/+1", "above_valence_band_eV": 5.25, "below_conduction_band_eV": 1.01}, {"charges": "+1/0", "above_valence_band_eV": 5.49, "below_conduction_band_eV": 0.76}, {"charges": "0/-1", "above_valence_band_eV": 5.9, "below_conduction_band_eV": 0.35}], "formation_energy_with_fermi_level_at_valence_band_top_eV": {"+3": -7.24, "+2": -2.57, "+1": 2.67, "0": 8.16, "-1": 14.06}, "formation_energy_with_fermi_level_in_mid_gap_eV": 2.14, "growth_for_these_energies": {"favours_the_defect": "most", "chemical_potentials_from_elements_at_0_K_eV": {"Lu": -2.41}, "in_equilibrium_with": ["elemental Si", "solid Lu₂O₃ from the Materials Project"]}, "opposite_growth": {"chemical_potentials_from_elements_at_0_K_eV": {"Lu": -8.14}, "in_equilibrium_with": ["O₂ gas at 1000 K and 1 bar", "solid Lu₂Si₂O₇ from the Materials Project"], "adds_to_formation_energy_eV": 5.73}, "unpaired_electrons": {"+3": 0, "+2": 1, "+1": null, "0": 1, "-1": 2}, "capture_of_a_carrier": {"charge_before": 2, "captures": "hole", "zero_phonon_line_eV": 4.67, "relaxation_energy_eV": null, "mean_phonon_energy_meV": null, "huang_rhys_factor": null, "classical_barrier_to_nonradiative_capture_eV": null, "emission_peak_if_radiative_eV": null, "emission_width_at_300_K_eV": null}}, "ground_state": {"method": "r²SCAN", "program": "our DFT code", "energy_above_hull_meV_per_atom": 0, "magnetic_order": "none"}, "notes_on_the_results": {"notes": ["Aligned by the mean electrostatic potential, HSE06's valence-band top lies 0.91 eV below r²SCAN's, and its conduction-band bottom 0.32 eV above r²SCAN's, whose gap is 5.02 eV with the supercell's settings. Unless it is said below, a deep level stays put while those edges move, so its depth changes by that edge's shift.", "The formation energies and levels are from single points in our DFT code with r²SCAN, at the same k-point, on the structures that VASP relaxed: the perfect cell's and the defect's at charges of +3, +2, +1, 0 and −1. The elements' energies are our DFT code's too, as the chemical potentials are. The structures, the spins, the orbitals that decide which states count and the relaxation that follows a capture are VASP's. So are r²SCAN's own gap and band edges above.", "At a charge of +3, it has 6 O at 2.15 to 2.33 Å. At a charge of +2, with one unpaired electron and 74% of the atoms' spin on two Lu, it has 6 O at 2.25 to 2.40 Å. At a charge of +1, with two unpaired electrons and 46% of the atoms' spin on one Lu, it has 6 O at 2.31 to 2.41 Å and 2 Si at 2.79 Å. At a charge of 0, with one unpaired electron and 63% of the atoms' spin on three Lu, it has 5 O at 2.17 to 2.52 Å, and 2 O atoms have moved 0.6 to 0.8 Å away from it. At a charge of −1, with two unpaired electrons and 43% of the atoms' spin on one Lu, it has 5 O at 2.22 to 2.47 Å, and 2 O atoms have moved 0.7 to 0.8 Å away from it.", "From its element at 0 K, whatever else that would form, it costs 2.41 eV less.", "At a charge of +2 the defect can capture a hole from the valence-band top, which frees 4.67 eV. The energy that the atoms then give to phonons is too sensitive to the small forces that were left on the initial structure, so it isn't given, and nor is what follows from it. Any error in HSE06's gap passes into these energies.", "The spin isn't settled, since with no unpaired electrons the charge of +1 lies only about 0.09 eV higher than with two.", "O₂ is taken as no richer than at 1000 K and 1 bar, and all else is at 0 K. With the Fermi level less than 2.41 eV above the valence-band top its energy is below zero, so it would form until it had pushed the Fermi level back.", "The size correction reaches 1.8 eV, so the energy at a charge of +3 is less sure. Each charge's spin was chosen at a k-point that splits degenerate levels, and in PBEsol unless another came close there, so a higher one may be the true one. Only its likeliest places were calculated, so a lower one may have been missed. Only the nearest neighbours are listed, so longer bonds may be left out. HSE06 often makes so wide a gap too narrow, by a few tenths of an eV or, in the widest, by over 2 eV, so levels may lie further from one edge or both than is given, and one just inside the true gap may be missed. The edges' error also passes into the formation energies of charged states, and of those with a shallow or localised carrier.", "The remaining notes are on the crystal's structure and ground state.", "An estimate puts this formula's other structure higher. It rests on a stored DFT result in our DFT code's r²SCAN."]}, "run_times": {"this_property": ["Our DFT code, r²SCAN single point (32 atoms, 30 k-points): 24 s on 4 vCPUs (AMD EPYC).", "Our DFT code, HSE06 single point (32 atoms, 16 k-points): 1.9 min on 16 vCPUs (AMD EPYC).", "Our DFT code, r²SCAN single point with band energies (32 atoms, 60 k-points, bands at 4 k-points): 16 s on 16 vCPUs (AMD EPYC).", "Our DFT code, r²SCAN DFPT Γ-point phonons, permittivity and Born charges with their ground state (32 atoms, 30 k-points, further k-points of its own for the field's response): 1.9 min on 16 vCPUs (AMD EPYC).", "pydefect, finite-size charge corrections, 19 runs: 2 to 4 s each on 4 vCPUs, summing to 51 s.", "Our DFT code, r²SCAN single point, 6 runs (1 k-point): from 43 s (96 atoms) to 4.3 min (97 atoms, spin-polarised) on 4 vCPUs (Intel Xeon), summing to 13 min.", "Its runs, timed or not, include those on the perfect crystal, and any on an element, but not those behind its hull of competing phases."]}}